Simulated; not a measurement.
{"formula": "V2O5", "space_group": "Pmmn", "property": "a calculation that gave no result", "of": {"calculation": "a search for hops in a learned potential", "settings": {"ion": "O", "by": "vacancy"}}, "method": {"name": "a search for hops in a learned potential, for the crystal as relaxed in r²SCAN+rVV10", "program": "UPET 0.3.1, and the DFT code"}, "notes": ["The remaining notes are on the crystal's structure and ground state.", "A real form can lie above another if it is made at high pressure or temperature. DFT can also misrank two forms, as r²SCAN puts rutile above anatase, and hcp Co above bcc.", "In our tests on thirteen oxides of pentavalent V, the gap in r²SCAN was from 13% narrower than the measured one to 30% wider, and more often wider."], "caution": "The crystal's structure or ground state is in some doubt; see the notes after the results.", "structure": {"origin_choice": 2, "cell": {"a": 3.535, "b": 11.564, "c": 4.222}, "sites": [["V", "4e", 0.25, 0.1018, 0.1118], ["O", "2a", 0.25, 0.25, 1.0064], ["O", "4e", 0.25, 0.1032, 0.4852], ["O", "4e", 0.25, 0.5687, 0.9962]], "relaxed_in": "r²SCAN+rVV10", "starting_structure": "a measured one from the Crystallography Open Database"}, "ground_state": {"method": "r²SCAN+rVV10", "program": "dft", "energy_above_hull_meV_per_atom": 13, "magnetic_order": "none"}, "notes_on_the_results": {"notes": ["No barrier is given for O by vacancies, since the search in the learned potential failed to reach the saddle of a hop that may decide the barrier, and a second search, in PET-OMat, gave no sound path either. So DFT had no sound path to calculate. The search ran in the learned potential PET-MAD, in a supercell of 56 atoms that repeats every 8.2 Å, with the crystal's lattice held. The vacancy and its saddles were then relaxed again in a cell of 224 atoms (14.3 Å), whose energies are given. The potential has no notion of charge. The vacancy is lowest at O2. It is 1.55 eV higher at O3. A plain vacancy at O1 isn't stable. Energies are counted from the vacancy's lowest form. The vacancy's lowest hops are one from O2 to O2, in which 2 atoms move together, by 2.64 and 2.64 Å, with its saddle at 1.52 eV; one from O2 to O3, of 2.72 Å, at 1.56 eV; one from O3 to O3, of 2.38 Å, at 1.64 eV; one from O2 to O2, of 3.54 Å along a, at 1.81 eV; one from O2 to O2, of 2.97 Å, at 2.03 eV. Of 27 candidate hops, 12 were followed to a saddle, and 6 of those proved to be several hops in a row. As the potential relaxes them, without DFT, the hops that it followed to a saddle cross the crystal along a at 1.56 eV, which is at best an upper limit. That figure doesn't count as a value. Halfway along, and roughly relaxed by the potential in the smaller cell, one hop whose saddle wasn't reached lies at 0.23 eV. The search broke down there, so that is no result. Its band had its highest image at 7.52 eV when given up, which is no result either. The search was then repeated with PET-OMat as the potential. As the potential relaxes them, without DFT, the hops that it followed to a saddle cross the crystal along a at 0.04 eV, which fails a check and may be far off. That figure doesn't count as a value. Halfway along, and roughly relaxed by the potential in the smaller cell, one hop whose saddle wasn't reached lies at 0.93 eV. The search broke down there, so that is no result. Its band had its highest image at 1.46 eV when given up, which is no result either. Every barrier, place, length and energy here, but the perfect crystal's, comes from structures that the learned potential relaxed and DFT didn't. Fixed settings of the search for hops, unless a run says otherwise: BFGS relaxes the defect's forms to 0.015 eV/Å or for 150 steps, whichever comes first. A band starts with 5 to 9 images between its ends, and has springs of 1 eV/Å² and the improved tangent. FIRE moves it to 0.3 eV/Å or for 25 steps, and then, with its top image climbing and looser limits for the others, to 0.04 eV/Å or for 80 steps. A band that passes a resting place is split there. A top image that hasn't settled is then moved on its own, by BFGS. A hop is given up if its ends relax to other places, if over 0.12 eV/Å is left on its top image, or if an atom jumps over 2.2 Å between images. In a larger cell BFGS relaxes each form and saddle to 0.01 eV/Å or for 110 steps, with a saddle kept from moving along its band. Any band still running 120 minutes into the search is stopped, and so is any relaxation at 180 minutes. Within one search, any second potential only recalculates the energies, with no atom moved, and its figures aren't given here.", "The remaining notes are on the crystal's structure and ground state.", "The crystal lies 13 meV per atom above another structure of this formula, one from our own calculations in space group P4/n."]}, "run_times": {"this_calculation": ["The learned potential PET-MAD, relaxations and nudged elastic bands for a vacancy's hops (55 atoms, at least 12 paths, minima and saddles relaxed again with 223 atoms): 1.7 h on 16 vCPUs (AMD EPYC).", "The learned potential PET-OMat, relaxations and nudged elastic bands for a vacancy's hops (55 atoms, at least 11 paths, minima and saddles relaxed again with 223 atoms): 58 min on 16 vCPUs (Intel Xeon).", "Together these used 43 vCPU-hours."]}}